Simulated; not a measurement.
{"formula": "Cs2Ca3(SO4)4", "space_group": "P2_1/c", "property": "refractive index and optical absorption", "method": {"name": "r²SCAN by independent particles, moved to HSE06's gap, without excitons, local fields, phonons or spin–orbit coupling", "program": "dft", "known_error": "In our tests on 54 crystals with direct gaps over 1.2 eV, it missed the refractive index measured below the gap by 3% on average, while Abbe numbers were about a quarter too high, and absorption near the edge was often only half the measured."}, "notes": ["The onsets share the error of HSE06's gap. In our tests on 19 crystals other than halides to which it gave over 6 eV, HSE06 missed the measured gap, mostly an edge of absorption, by 0.65 eV on average, and was usually too narrow.", "The remaining notes are on the crystal's structure and ground state.", "The gap in r²SCAN is typically 20 to 30% too narrow, by our tests."], "structure": {"cell": {"a": 9.939, "b": 9.372, "c": 9.903, "beta": 118.91}, "sites": [["Cs", "4e", 0.3377, 0.1671, 0.4394], ["Ca", "2a", 0, 0, 0], ["Ca", "4e", 0.2444, 0.6283, 0.2422], ["S", "4e", 0.0253, 0.6633, 0.8295], ["S", "4e", 0.393, 0.5603, 0.6467], ["O", "4e", 0.0086, 0.683, 0.3533], ["O", "4e", 0.0771, 0.6574, 0.7108], ["O", "4e", 0.124, 0.0906, 0.7301], ["O", "4e", 0.1408, 0.5968, 0.9736], ["O", "4e", 0.2661, 0.0447, 0.1006], ["O", "4e", 0.3783, 0.6725, 0.7436], ["O", "4e", 0.3867, 0.6253, 0.5079], ["O", "4e", 0.4579, 0.5116, 0.2592]], "relaxed_in": "r²SCAN", "starting_structure": "a measured one from the Crystallography Open Database"}, "values": {"refractive_index_at_long_wavelengths": 1.57, "electronic_permittivity": 2.46, "refractive_index_at_589_nm": 1.58, "refractive_index_at_589_nm_by_polarisation": {"at 25° from a": 1.57, "along b": 1.58, "at 54° from c": 1.59}, "birefringence_at_long_wavelengths": 0.014, "birefringence_at_589_nm": 0.014, "abbe_number": 77, "onset_of_direct_absorption_at_1_per_μm_eV": 8.22, "onset_above_band_gap_eV": 1.01, "onset_of_direct_absorption_at_10_per_μm_eV": 8.73, "direct_absorption_at_589_nm_per_μm": 0, "efficiency_of_an_ideal_solar_cell_0.5_μm_thick_by_direct_absorption_percent": 0.0}, "ground_state": {"method": "r²SCAN", "program": "dft", "energy_above_hull_meV_per_atom": 12, "magnetic_order": "none"}, "notes_on_the_results": {"notes": ["Every transition is moved up by 1.10 eV, which makes the least direct gap 7.22 eV, as in HSE06. That is also its band gap, to within 0.02 eV.", "The transition across r²SCAN's least direct gap, at Γ, is forbidden or nearly so: its Kane energy 2|p|²/m is under 0.01 eV. The first transition at that point whose mean Kane energy is 1 eV or more lies 1.83 eV higher.", "Direct absorption that is under 1 per μm, but can still matter in a thick piece, begins at the least direct gap of 7.22 eV.", "Some polarisation reaches 1 per μm at 8.16 eV, and at 8.29 eV all of them do, a spread of 0.12 eV. The first polarisation lies along b and the last nearly perpendicular to the bc plane, 90° apart.", "Up to 14 eV, the mean ε₂, smoothed by 0.1 eV, has a peak of 3.7 at 11.6 eV."]}, "run_times": {"this_property": ["HSE06 single point with band energies (50 atoms, 8 k-points, bands at 5 k-points): 39 s on 32 vCPUs (AMD EPYC).", "r²SCAN single point with independent-particle optics (50 atoms, 3×3×3 k-mesh, 374 bands, k·p interpolation between the k-points): 69 s on 16 vCPUs (AMD EPYC).", "r²SCAN single point with independent-particle optics (50 atoms, 3×3×3 k-mesh, 1 k-point for the optics, 140 empty bands): 36 s on 16 vCPUs (AMD EPYC).", "Together these used 49 vCPU-minutes."]}}